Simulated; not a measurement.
{"formula": "RbVF3", "space_group": "Pm-3m", "property": "band gap and magnetic moments under pressure", "method": {"name": "r²SCAN+U (U = 1 eV on V), from cells of slightly less and more volume with the shape and atoms relaxed, at 0 K", "program": "dft", "known_error": "In our tests of r²SCAN on nine mostly stiff crystals without moments, the gap's dE/d ln V was on average 1.0 eV from the measured one and its dE/dP 7 meV per GPa, though a soft crystal's error per GPa can be many times that, and those tests say nothing of a magnet's slopes."}, "notes": ["The remaining notes are on the crystal's structure and ground state.", "In our tests on five chlorides and bromides, the gap in r²SCAN with a U was up to 1.5 eV too narrow. We have tested no fluoride, whose gap may be several eV too narrow.", "r²SCAN+U can choose the wrong magnetic order, or give one to a crystal that really has none."], "values": {"gap_slope_with_pressure_meV_per_GPa": 22.4, "gap_slope_with_log_volume_eV": -1.68, "least_direct_gap_slope_with_log_volume_eV": -2.23, "log_moment_slope_with_log_volume": 0.08, "hydrostatic_bulk_modulus_GPa": 75.1}, "structure": {"cell": {"a": 4.188}, "sites": [["Rb", "1a", 0, 0, 0], ["V", "1b", 0.5, 0.5, 0.5], ["F", "3c", 0, 0.5, 0.5]], "relaxed_in": "r²SCAN+U (U = 1 eV on V)", "starting_structure": "a measured one from the Crystallography Open Database"}, "ground_state": {"method": "r²SCAN+U", "program": "dft", "energy_above_hull_meV_per_atom": 0, "band_gap_eV": 3.27, "magnetic_order": "antiferromagnetic"}, "notes_on_the_results": {"notes": ["With 2% less and more volume (steps of 0.02 in ln V), and the shape and atoms relaxed, in the same magnetic order, the pressure changes by +1.57 and −1.43 GPa, which is a bulk modulus of 75.1 GPa.", "The r²SCAN+U gap changes by +35 meV when squeezed and by −32 meV when stretched, so dE/d ln V is −1.68 eV and dE/dP is 22.4 meV per GPa.", "The least direct gap changes by +47 meV when squeezed and by −42 meV when stretched, so its dE/d ln V is −2.23 eV and its dE/dP is 29.7 meV per GPa.", "The integral of the spin density's size, which is 0.59 μB per atom, changes by −0.17% when squeezed and by +0.16% when stretched, so d ln m/d ln V is 0.08."]}, "run_times": {"this_property": ["r²SCAN+U relaxation in a fixed cell, 3 runs (10 atoms, 7×7×7 k-mesh, spin-polarised, 1 step): 6 to 9 s each on 16 vCPUs (AMD EPYC), summing to 21 s.", "r²SCAN+U single point with band energies, 3 runs (10 atoms, 7×7×7 k-mesh, bands at 23 k-points, spin-polarised): 10 to 13 s each on 4 vCPUs (AMD EPYC), summing to 35 s.", "Together these used 7.9 vCPU-minutes."]}}